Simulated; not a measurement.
{"formula": "K3La2NpS6", "space_group": "C2/m", "property": "band gap", "method": {"name": "HSE06, without phonons or spin–orbit coupling", "program": "dft", "known_error": "We have no test on such magnets, and in our tests on four magnetic dioxides of actinides HSE06 missed the measured gap by 0.3 eV on average."}, "notes": ["Whether the gap is direct is judged in the zone of the magnetic cell, which is twice as large as the crystal's primitive cell and folds its bands.", "HSE06 with spin–orbit coupling isn't set up here for magnets.", "Spin–orbit coupling, which is left out, splits a partly filled f shell, and may change this gap markedly.", "The remaining notes are on the crystal's structure and ground state.", "A partly filled 5f shell has several states in r²SCAN, and a calculation can end in one that is up to 0.1 eV per atom above the lowest, with another gap and another ranking of the magnetic orders.", "The ground state's moments on neptunium are the spins alone, without the orbital moments that spin–orbit coupling brings. The real moments on neptunium, and their order, may be quite different, or they may vanish.", "r²SCAN puts the filled 5f levels of neptunium too high and the empty ones too low, so the real gap may be much wider than r²SCAN's.", "r²SCAN+rVV10 can choose the wrong magnetic order, or give one to a crystal that really has none."], "caution": "The crystal's structure or ground state is in some doubt; see the notes after the results.", "structure": {"cell": {"a": 7.328, "b": 12.695, "c": 7.663, "beta": 108.56}, "sites": [["K", "2a", 0, 0, 0], ["K", "4g", 0, 0.3325, 0], ["La", "4h", 0, 0.1661, 0.5], ["Np", "2d", 0, 0.5, 0.5], ["S", "4i", 0.2432, 0, 0.7113], ["S", "8j", 0.2341, 0.3365, 0.7108]], "relaxed_in": "r²SCAN+rVV10", "starting_structure": "a calculated one from the Alexandria database"}, "values": {"band_gap_eV": 2.09, "gap_type": "indirect, but nearly direct", "least_direct_gap_eV": 2.12, "band_gap_with_spin_orbit_eV": null}, "ground_state": {"method": "r²SCAN+rVV10", "program": "dft", "energy_above_hull_meV_per_atom": 1, "band_gap_eV": 1.14, "magnetic_order": "antiferromagnetic", "kind_of_order_is_decided_in_this_method": false}, "notes_on_the_results": {"notes": ["The remaining notes are on the crystal's structure and ground state.", "The magnetic order is undecided, since the lowest states are too close to rank with confidence. The spins lie 7.3 Å or more apart and hardly couple, so they would be paramagnetic at all but the lowest temperatures.", "The gap depends on the order: in r²SCAN+rVV10 and on the same k-points, another state, with a net moment of 4.0 μB per formula unit, has a gap that is 0.07 eV narrower."]}, "run_times": {"this_property": ["HSE06 single point with band energies, 2 runs (24 atoms, 12 k-points, bands at 6 k-points, spin-polarised): 20 to 51 min each on 32 vCPUs (Intel Xeon).", "PBEsol+U single point, 2 runs (24 atoms, 4 k-points, spin-polarised): 37 s to 5.4 min each on 4 vCPUs (Intel Xeon).", "PBEsol+U search for the lowest filling of the orbitals (24 atoms, 4 k-points, spin-polarised, light settings): 2.0 min on 4 vCPUs (Intel Xeon).", "Together these used 38 vCPU-hours."]}}